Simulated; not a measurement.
{"formula": "ZnIn2Ga2", "space_group": "R-3m", "property": "orbital make-up of the electronic states", "method": {"name": "r²SCAN, with Löwdin's projections of the states", "program": "our DFT code", "known_error": "In our tests on 61 crystals, our DFT code and VASP agreed within 0.05 eV on a centre and 1 point on a share nine times in ten, but another choice of orbitals often changes a share by 10 to 60% of itself, and typically moves a centre by 0.1 eV, or by 0.3 for an early metal's d and 0.7 for a metal's p."}, "notes": ["Our DFT code projects the states on free atoms' orbitals, made orthogonal by Löwdin's method, and our own script averages over energy, so counts and shares are approximate.", "A shell's centre is the mean energy of the middle 80% of its filled states, over all its element's atoms, and its marks are the means around their 10% and 90% points. Its count includes its share of the bonds, so a formally empty shell has one too.", "In our tests against measurement (in arXiv:1505.05245 and arXiv:2007.11150), r²SCAN put the d states of Zn and Cd 1.6 to 3.2 eV too high.", "Energies are from the Fermi level, and states are counted down to −17 eV. A shell may have gaps between its marks, so its centre is a mean and needn't be a level. Weight in a distant band can pull a mark far out, and the centre too.", "Densities of states are of both spins, and are converged to about 5%, except beside narrow peaks and in dips. Those at the Fermi level are averaged over about 0.1 eV, so beside a steep edge they take in its tail.", "The rest of the states lies in shells that aren't named, such as most elements' outer s, or in no orbital, as between the atoms. Most metals' empty p shells aren't projected on, so their neighbours' counts and shares take in part of that weight.", "These states are calculated without spin–orbit coupling, which would split In 5p."], "structure": {"cell": {"a": 3.222, "c": 35.206}, "sites": [["Zn", "3a", 0, 0, 0], ["In", "6c", 0, 0, 0.1258], ["Ga", "6c", 0, 0, 0.389]], "relaxed_in": "r²SCAN", "starting_structure": "a calculated one from the Alexandria database"}, "values": {"filled_shells": {"Zn 3d": {"electrons_per_atom": 10.0, "centre_eV": -7.66, "lower_mark_eV": -8.0, "upper_mark_eV": -7.3}, "In 5s": {"electrons_per_atom": 1.3, "centre_eV": -4.5, "lower_mark_eV": -8.8, "upper_mark_eV": -0.8}, "In 5p": {"electrons_per_atom": 1.7, "centre_eV": -4.09, "lower_mark_eV": -8.6, "upper_mark_eV": -0.7}, "Ga 4s": {"electrons_per_atom": 1.5, "centre_eV": -5.39, "lower_mark_eV": -9.3, "upper_mark_eV": -1.3}, "Ga 4p": {"electrons_per_atom": 2.1, "centre_eV": -3.72, "lower_mark_eV": -8.3, "upper_mark_eV": -0.6}}, "states_at_the_fermi_level_per_eV_per_atom": 0.4, "mean_states_per_eV_per_atom_in_ranges_from_the_fermi_level": {"−1.5 to 0 eV": 0.37, "−0.3 to 0 eV": 0.4, "0 to 0.3 eV": 0.43, "0 to 1.5 eV": 0.41}, "shares_at_the_fermi_level_percent": {"Ga 4p": 38, "In 5p": 26, "In 5s": 15, "Ga 4s": 11, "Zn 3d": 1, "the rest": 10}, "states_at_the_fermi_level_per_eV_per_atom_of_its_element": {"Zn 3d": 0.01, "In 5s": 0.15, "In 5p": 0.26, "Ga 4s": 0.11, "Ga 4p": 0.38}}, "ground_state": {"method": "r²SCAN", "program": "our DFT code", "energy_above_hull_meV_per_atom": 135, "magnetic_order": "none"}, "notes_on_the_results": {"notes": ["Within 1.5 eV of the Fermi level the density of states, per eV and atom and averaged over about 0.1 eV, is highest (0.44) at +0.25 eV. Within 1.5 eV of the Fermi level it is lowest (0.35) at −1.35 eV."]}, "run_times": {"this_property": ["Our DFT code, r²SCAN single point with density of states (5 atoms, 13×13×13 k-mesh, 24×24×24 k-mesh for the density of states): 36 s on 16 vCPUs (Intel Xeon)."]}}